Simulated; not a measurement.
{"material": "amorphous SiO₂/largely crystalline HfO₂ with an oxide layer of 50% Ca and 50% Dy", "family": "dipole layers between amorphous silica and largely crystalline hafnia", "design": {"dopant": "Ca", "codopant": "Dy", "share": 50}, "added_cations_1e14_per_cm2": {"Ca": 3.63, "Dy": 3.63}, "method": "Learned potentials made this structure. NEP89 quenched the two films, and PET-MAD relaxed them, and then, with every mass set to 25 u, melted the middle of the stack at 5000 K, held it at 3200 K for 4.5 ps, cooled it to 1400 K in 9 ps and then to 100 K, and relaxed it. r²SCAN in our DFT code at 500 eV (PAW, Γ point, dipole correction) then relaxed it for up to 12 steps, towards 0.12 eV/Å. Atoms tagged 0 stayed where the potentials put them, and those tagged 2 moved as one body. The undoped stacks' and crystalline oxides' values were calculated beforehand in our DFT code, with the same PAW files. A threshold shift is the vacuum step of a blank, which is the same stack with a layer of HfO₂, less this stack's. The learned potential is poor for open 4f shells, so it melted Y in place of Dy, and only the DFT relaxation tells the two apart. There Dy is trivalent, with its 4f electrons held in the core, so their levels are left out of the gap.", "check_against_measurements": "This method missed its check: for six elements, differences between mean shifts were 0.32 V off, where 0.25 was allowed and predicting no change gives 0.44. That supports a large change's direction, and not its size. The other quantities are unchecked. No measured shift was compared for Ca. Measured with Dy alone, in other stacks: about −0.25 V from a 1 nm cap, of which an unknown share reached the interface (Van Elshocht et al., Journal of Vacuum Science and Technology B 27, 209, 2009).", "limits": "There is no silicon channel, gate metal or fixed charge, and the layer was put at the interface by hand. The potentials have no explicit long-range electrostatics. PET-MAD's energies favour large dipoles more than r²SCAN's do, so it probably exaggerates differences between layers. The slab's free faces can set its gap. The melt's height is fixed by an assumed volume for each oxide, which the added thickness mostly repeats.", "note": "This is one small glass. Its step scatters from glass to glass by 0.6 to 1.2 V, depending on the layer, so only the mean of many is a prediction. A state's shares are as our DFT code divides it among the atoms, and another division would give other shares.", "caution": "Some of these results are doubtful; see the notes after them.", "zero_of_the_shifts": "The blank only adds HfO₂ to HfO₂, which should shift nothing, yet its vacuum step lies 0.26 ± 0.05 V from that of the stack with no layer, for an unknown cause. So the zero of these shifts is unsure by about that much, and those from the blank were mostly more negative than the measured ones.", "threshold_shift_of_all_cells_V": {"mean": -0.68, "standard_error": 0.082, "cells": 128, "mean_from_the_stack_with_no_layer": -0.415}, "r2SCAN": {"vacuum_step_hafnia_less_silica_eV": -1.419, "slab_gap_eV": 4.237, "highest_filled_state_shares": {"O": 0.94, "Si": 0.01, "Hf": 0.04, "Ca": 0.01, "Dy": 0.01}, "lowest_empty_state_shares": {"O": 0.39, "Si": 0.0, "Hf": 0.61, "Ca": 0.0, "Dy": 0.0}, "threshold_shift_V": 0.365, "largest_force_left_eV_per_angstrom": 0.12, "dopants": {"Ca": {"effective_coordination_number": 4.54, "oxygen_bond_angstrom": 2.358, "share_of_its_oxygens_on_Si": 0.41, "share_of_its_oxygens_on_Hf": 0.59}, "Dy": {"effective_coordination_number": 5.68, "oxygen_bond_angstrom": 2.291, "share_of_its_oxygens_on_Si": 0.28, "share_of_its_oxygens_on_Hf": 0.61}}, "Si_O_Si_bridges": 46, "oxygens_on_one_Si": 5, "O_O_bonds": 0}, "structure_from_the_learned_potentials": {"cell_angstrom": [10.5, 10.5, 29.0], "elements": "O Si O O O Si Si Si Si O O Si O O Si O O Si O O O Si O O O O O Si Si Si O O O O O Si O Si O Si O O O Si Si O O O Si Si O O Si O Si O O O O O O Si O O Si O O O O O O Si Hf O O Hf O Hf O Hf O O Hf O Hf O O O O O Hf Hf Hf O O Hf O O O Hf O Hf O Hf O O O O Hf Hf Hf Hf O Hf O O O Hf O O O O O Hf O Hf O O O O Hf O O O O Hf O O O O O Hf O O O O Ca O Ca Dy O Ca O O Dy O Ca Dy O Dy O O", "tags": "000101101000011110101101111000110100010111000001100111101000011001010111222211211122221111112221221122221111221112222112212122111112211121222211111111111111111111", "positions_angstrom": [[9.705, 2.914, 5.316], [5.353, 4.503, 6.727], [2.316, 9.972, 5.841], [5.214, 1.991, 12.374], [0.91, 6.389, 7.657], [9.319, 6.254, 11.896], [5.647, 8.818, 10.816], [0.956, 6.766, 6.058], [1.886, 6.646, 12.846], [6.154, 0.969, 7.923], [7.594, 1.298, 5.755], [10.492, 2.656, 8.467], [0.578, 3.699, 7.371], [7.033, 8.415, 10.088], [3.861, 1.744, 11.49], [1.688, 7.356, 10.019], [2.182, 9.892, 10.153], [9.18, 1.547, 6.093], [5.497, 10.238, 10.137], [6.654, 5.392, 6.348], [8.87, 4.662, 11.906], [2.593, 8.464, 10.782], [1.204, 1.643, 8.845], [10.122, 0.532, 13.13], [8.281, 7.194, 12.766], [3.19, 0.546, 12.375], [7.041, 3.468, 10.606], [7.882, 5.614, 7.353], [3.874, 9.891, 6.378], [2.011, 6.292, 8.843], [0.283, 6.38, 12.577], [6.6, 6.054, 10.194], [5.508, 2.968, 6.21], [2.818, 5.626, 12.014], [10.183, 0.298, 5.744], [0.75, 9.684, 6.307], [4.953, 0.424, 5.675], [7.73, 7.059, 9.623], [9.308, 1.839, 7.692], [3.222, 4.496, 10.902], [10.229, 0.091, 10.349], [4.847, 4.481, 10.793], [0.666, 5.363, 5.235], [6.073, 1.426, 6.357], [3.725, 6.947, 6.54], [9.153, 5.271, 6.509], [5.13, 4.514, 8.348], [2.339, 4.872, 9.567], [8.666, 3.392, 10.84], [10.303, 4.247, 6.05], [4.221, 5.457, 6.083], [9.867, 3.405, 9.763], [0.982, 0.077, 9.294], [8.282, 9.835, 11.928], [6.198, 4.569, 9.621], [3.804, 10.355, 7.942], [8.739, 1.949, 11.559], [2.442, 7.147, 5.604], [4.506, 8.368, 6.303], [0.769, 9.697, 7.94], [0.193, 8.203, 5.841], [7.613, 8.704, 12.879], [7.703, 9.101, 14.427], [7.91, 7.113, 8.004], [4.909, 0.551, 8.892], [2.141, 8.238, 12.367], [7.689, 4.542, 8.575], [4.15, 1.672, 9.835], [3.37, 6.848, 8.136], [4.183, 8.125, 10.683], [9.17, 6.8, 10.368], [9.414, 0.477, 11.697], [0.935, 6.536, 23.327], [0.927, 2.534, 21.759], [0.935, 5.059, 21.943], [4.433, 1.282, 23.339], [9.427, 5.678, 16.35], [4.254, 7.933, 19.618], [2.685, 5.385, 23.759], [2.986, 4.982, 18.584], [2.692, 9.174, 20.111], [4.267, 8.787, 17.808], [6.183, 3.945, 22.233], [6.185, 0.134, 23.765], [0.932, 1.279, 23.339], [7.931, 10.312, 21.945], [7.565, 3.475, 17.874], [5.763, 5.932, 13.876], [1.622, 1.22, 18.341], [9.574, 3.807, 20.115], [8.128, 7.778, 19.439], [4.701, 2.269, 19.662], [7.934, 6.535, 23.33], [4.43, 7.783, 21.751], [0.933, 10.314, 21.937], [9.473, 4.767, 18.102], [2.682, 2.576, 23.713], [7.928, 2.535, 21.753], [7.395, 2.745, 14.418], [0.8, 2.675, 19.558], [6.186, 7.825, 23.707], [7.932, 1.284, 23.337], [4.434, 10.31, 21.95], [2.683, 3.943, 22.237], [5.919, 5.426, 16.519], [7.855, 5.831, 19.086], [2.774, 3.434, 20.051], [2.417, 6.738, 19.374], [6.183, 9.197, 22.235], [9.682, 9.2, 22.223], [10.216, 0.478, 17.819], [4.342, 5.489, 15.132], [6.383, 1.164, 19.701], [4.434, 6.53, 23.334], [2.677, 7.828, 23.704], [9.676, 2.579, 23.715], [7.929, 7.785, 21.744], [2.873, 10.256, 17.466], [1.038, 9.165, 17.819], [9.684, 5.39, 23.757], [4.432, 5.059, 21.944], [3.077, 10.425, 15.544], [9.684, 7.83, 23.694], [6.206, 4.932, 18.488], [4.43, 2.531, 21.754], [2.682, 9.196, 22.229], [6.276, 0.676, 15.892], [8.23, 0.604, 18.008], [3.042, 5.66, 16.749], [6.195, 8.7, 19.965], [0.904, 8.075, 19.575], [9.684, 0.135, 23.755], [6.184, 5.384, 23.758], [9.916, 2.624, 17.915], [9.631, 8.995, 20.074], [8.183, 2.14, 19.508], [2.679, 0.133, 23.758], [6.158, 3.697, 20.147], [7.933, 5.062, 21.942], [0.936, 7.784, 21.74], [6.18, 2.576, 23.708], [9.681, 3.947, 22.238], [9.915, 1.176, 19.932], [10.244, 0.415, 15.874], [2.83, 3.047, 11.516], [6.011, 8.832, 12.427], [7.579, 6.91, 15.675], [4.758, 6.045, 19.243], [4.876, 0.266, 13.99], [6.173, 3.863, 12.916], [2.336, 6.502, 14.385], [1.019, 6.553, 16.359], [4.605, 3.617, 14.727], [10.128, 6.754, 18.795], [6.114, 2.818, 16.149], [1.048, 4.482, 18.326], [1.596, 10.469, 13.854], [8.439, 0.743, 14.815], [7.584, 8.29, 17.632], [6.265, 10.138, 17.937], [4.311, 0.904, 18.236], [4.593, 3.579, 18.068]]}, "structure_after_r2SCAN": {"cell_angstrom": [10.5, 10.5, 29.0], "elements": "O Si O O O Si Si Si Si O O Si O O Si O O Si O O O Si O O O O O Si Si Si O O O O O Si O Si O Si O O O Si Si O O O Si Si O O Si O Si O O O O O O Si O O Si O O O O O O Si Hf O O Hf O Hf O Hf O O Hf O Hf O O O O O Hf Hf Hf O O Hf O O O Hf O Hf O Hf O O O O Hf Hf Hf Hf O Hf O O O Hf O O O O O Hf O Hf O O O O Hf O O O O Hf O O O O O Hf O O O O Ca O Ca Dy O Ca O O Dy O Ca Dy O Dy O O", "tags": "000101101000011110101101111000110100010111000001100111101000011001010111222211211122221111112221221122221111221112222112212122111112211121222211111111111111111111", "positions_angstrom": [[9.705, 2.914, 5.316], [5.353, 4.503, 6.727], [2.316, 9.972, 5.841], [5.227, 1.986, 12.312], [0.91, 6.389, 7.657], [9.321, 6.23, 11.872], [5.647, 8.812, 10.789], [0.956, 6.766, 6.058], [1.896, 6.655, 12.755], [6.154, 0.969, 7.923], [7.594, 1.298, 5.755], [10.492, 2.656, 8.467], [0.578, 3.699, 7.371], [6.99, 8.415, 10.004], [3.866, 1.754, 11.445], [1.684, 7.365, 10.0], [2.218, 9.9, 10.101], [9.18, 1.547, 6.093], [5.48, 10.257, 10.162], [6.654, 5.392, 6.348], [8.842, 4.647, 11.87], [2.596, 8.48, 10.747], [1.204, 1.643, 8.845], [10.056, 0.562, 13.1], [8.331, 7.189, 12.784], [3.194, 0.539, 12.291], [7.033, 3.446, 10.557], [7.882, 5.614, 7.353], [3.874, 9.891, 6.378], [2.011, 6.292, 8.843], [0.304, 6.328, 12.511], [6.614, 6.042, 10.205], [5.508, 2.968, 6.21], [2.854, 5.642, 11.956], [10.183, 0.298, 5.744], [0.75, 9.684, 6.307], [4.953, 0.424, 5.675], [7.723, 7.059, 9.614], [9.308, 1.839, 7.692], [3.232, 4.488, 10.866], [10.258, 0.084, 10.334], [4.852, 4.465, 10.761], [0.666, 5.363, 5.235], [6.073, 1.426, 6.357], [3.725, 6.947, 6.54], [9.153, 5.271, 6.509], [5.13, 4.514, 8.348], [2.332, 4.864, 9.543], [8.655, 3.376, 10.794], [10.303, 4.247, 6.05], [4.221, 5.457, 6.083], [9.88, 3.427, 9.749], [0.996, 0.08, 9.282], [8.329, 9.756, 11.786], [6.196, 4.569, 9.608], [3.804, 10.355, 7.942], [8.698, 1.916, 11.463], [2.442, 7.147, 5.604], [4.506, 8.368, 6.303], [0.769, 9.697, 7.94], [0.193, 8.203, 5.841], [7.676, 8.72, 12.824], [7.81, 9.164, 14.348], [7.91, 7.113, 8.004], [4.909, 0.551, 8.892], [2.116, 8.249, 12.311], [7.689, 4.542, 8.575], [4.149, 1.696, 9.791], [3.37, 6.848, 8.136], [4.184, 8.124, 10.671], [9.16, 6.812, 10.364], [9.4, 0.466, 11.651], [1.138, 6.516, 23.001], [1.129, 2.514, 21.433], [1.138, 5.04, 21.617], [4.636, 1.262, 23.013], [9.621, 5.691, 16.061], [4.474, 7.885, 19.32], [2.887, 5.366, 23.433], [3.175, 4.976, 18.316], [2.9, 9.162, 19.766], [4.503, 8.751, 17.52], [6.385, 3.926, 21.907], [6.388, 0.114, 23.439], [1.134, 1.259, 23.012], [8.134, 10.293, 21.618], [7.732, 3.475, 17.514], [5.82, 5.95, 13.624], [1.764, 1.117, 18.111], [9.754, 3.799, 19.788], [8.344, 7.746, 19.137], [4.898, 2.267, 19.36], [8.136, 6.515, 23.003], [4.632, 7.763, 21.425], [1.136, 10.294, 21.611], [9.676, 4.718, 17.757], [2.884, 2.556, 23.387], [8.131, 2.516, 21.427], [7.462, 2.75, 14.32], [0.984, 2.646, 19.23], [6.388, 7.806, 23.381], [8.135, 1.264, 23.011], [4.637, 10.291, 21.624], [2.886, 3.924, 21.911], [6.039, 5.52, 16.256], [8.062, 5.821, 18.742], [2.97, 3.381, 19.743], [2.637, 6.669, 19.239], [6.385, 9.177, 21.909], [9.885, 9.18, 21.897], [10.39, 0.326, 17.616], [4.423, 5.566, 14.899], [6.599, 1.142, 19.322], [4.636, 6.51, 23.008], [2.879, 7.808, 23.378], [9.878, 2.56, 23.389], [8.131, 7.765, 21.418], [3.06, 10.189, 17.25], [1.256, 9.015, 17.5], [9.887, 5.371, 23.431], [4.635, 5.039, 21.618], [3.213, 10.384, 15.351], [9.886, 7.811, 23.368], [6.41, 4.939, 18.151], [4.632, 2.512, 21.428], [2.884, 9.177, 21.903], [6.291, 0.633, 15.654], [8.399, 0.665, 17.439], [3.204, 5.807, 16.572], [6.408, 8.674, 19.658], [1.124, 8.0, 19.299], [9.887, 0.116, 23.429], [6.386, 5.364, 23.431], [10.106, 2.588, 17.61], [9.857, 9.002, 19.716], [8.352, 2.172, 19.14], [2.881, 0.114, 23.432], [6.385, 3.66, 19.811], [8.135, 5.043, 21.616], [1.138, 7.765, 21.414], [6.383, 2.557, 23.382], [9.884, 3.928, 21.912], [10.02, 1.159, 19.606], [10.539, 0.357, 15.689], [2.827, 3.051, 11.489], [6.062, 8.815, 12.392], [7.754, 6.896, 15.409], [4.98, 6.012, 18.98], [4.936, 0.167, 13.801], [6.242, 3.854, 12.809], [2.388, 6.537, 14.277], [1.15, 6.724, 16.2], [4.648, 3.681, 14.555], [10.349, 6.707, 18.501], [6.069, 2.746, 15.946], [1.249, 4.432, 18.032], [1.573, 10.618, 13.833], [8.53, 0.794, 14.904], [7.844, 8.318, 17.357], [6.439, 10.111, 17.646], [4.479, 0.914, 17.943], [4.764, 3.589, 17.781]]}, "notes_on_the_results": {"known_limit": "Where our DFT code holds a lanthanide's 4f shell in the core, it uses pslibrary's PAW files with an added f projector. That projector was set by agreement with VASP, so a repeat in VASP isn't wholly independent. "}, "run_times": ["melt and quench of 2 cells with the learned potential PET-MAD, 64 runs (162 atoms): 2,986 to 5,353 s each on 4 vCPUs (AMD EPYC, Intel Xeon).", "r²SCAN relaxation in our DFT code, 128 runs (162 atoms): 137 to 1,012 s each on 16 vCPUs (AMD EPYC, Intel Xeon).", "HSE06 single point in our DFT code, 4 runs (162 atoms): 480 to 729 s each on 16 vCPUs (AMD EPYC)."]}